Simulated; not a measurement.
{"formula": "KSO2Cl", "space_group": "P2_1", "property": "spin–orbit splittings at the band edges", "method": {"name": "r²SCAN with spin–orbit coupling", "program": "dft", "known_error": "In our tests on 11 semiconductors with no atom heavier than tellurium, r²SCAN's split-off energies were typically 5% under the measured ones (in Carrier and Wei, arXiv:cond-mat/0403409), while its gaps are usually too narrow, and its spin splittings have had only one test against measurement (Sakano et al., arXiv:1205.3005)."}, "notes": ["The bands, and so the gap, were made self-consistent with spin–orbit coupling, with no atom moved.", "Coordinates of k are in the reciprocal axes of the conventional cell.", "The remaining notes are on the crystal's structure and ground state.", "The gap in r²SCAN is typically 20 to 30% too narrow, by our tests."], "structure": {"cell": {"a": 4.788, "b": 6.618, "c": 7.733, "beta": 109.35}, "sites": [["K", "2a", 0.1413, 0, 0.2827], ["S", "2a", 0.3941, 0.1099, 0.8863], ["Cl", "2a", 0.3263, 0.8109, 0.6744], ["O", "2a", 0.1171, 0.1028, 0.9264], ["O", "2a", 0.4002, 0.2751, 0.7621]], "relaxed_in": "r²SCAN", "starting_structure": "a calculated one, made by putting other elements into a structure from the Materials Project or the Crystallography Open Database and relaxing it with the learned potential PET-OMat"}, "values": {"r²SCAN_gap_without_the_coupling_eV": 3.46, "r²SCAN_gap_with_the_coupling_eV": 3.45, "valence_top_at": "near k = (0.5, 0.25, 0)", "conduction_bottom_at": "near k = (0.08, 0, 0)", "valence_spin_splitting_meV": 8, "conduction_spin_splitting_meV": 2, "conduction_spin_splitting_coefficient_α_eV_Å": "under 0.05"}, "ground_state": {"method": "r²SCAN", "program": "dft", "energy_above_hull_meV_per_atom": 46, "magnetic_order": "none"}, "notes_on_the_results": {"notes": ["Without the coupling, neither edge is a threefold level that lies clear of the other bands, so no split-off energy is given.", "Spins at the valence edge: the band's two branches lie 8.0 meV apart. The edge is a valley away from the k-points at which time reversal makes them meet, so it has no linear coefficient.", "Spins at the conduction edge: the band's two branches lie 1.9 meV apart. The edge lies 0.116 Å⁻¹ from Γ, where time reversal makes them meet, and under 1 meV lower than the band there. Near Γ they have no splitting that is linear in k, or one with a coefficient under 0.05 eV Å. The fit gives about 0.015, which is too small to be resolved here."]}, "run_times": {"this_property": ["r²SCAN+SOC single point with band energies (10 atoms, 40 k-points, with a search for the band edges over many further k-points): 47 s on 16 vCPUs (Intel Xeon)."]}}